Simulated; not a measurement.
{"formula": "Na2Sr3CeO6", "space_group": "C2/m", "property": "relaxed structure and formation energy", "method": {"name": "r²SCAN", "program": "dft", "known_error": "On oxides and halides in our tests, it missed measured formation enthalpies by 0.07 eV per atom and volumes by 1% on average. Its competing phases and elements may have used any of our builds. Put on one zero, their energies agreed within 0.13 meV per atom in nine of ten, but about one magnetic run in fifty ended in another state."}, "notes": ["A learned potential took the relaxation's first steps, and DFT finished it. No distortion of lower symmetry was looked for, except any that an order of spins or orbitals brings, so the crystal may be unstable against one.", "The hull is built from a list of measured and predicted phases of these elements, in the same method. Most of those were relaxed by a learned potential and then loosely by DFT, which in a few left the potential's cell as it was.", "A label such as Sr1 counts that element's sites, in the structure's order.", "The formation energy is relative to bcc Na, fcc Sr (ferromagnetic in r²SCAN, unlike the real metal; the moments lower that metal by about 8 meV per Sr atom), fcc Ce and O₂ molecules.", "Our list of phases has no other structure of this formula, so none was compared.", "The gap in r²SCAN is typically 20 to 30% too narrow, by our tests."], "values": {"formation_energy_eV_per_atom": -2.801, "energy_above_hull_meV_per_atom": 24, "cohesive_energy_eV_per_atom": 5.18, "band_gap_eV": 2.57, "gap_is_direct": false, "least_direct_gap_eV": 2.58, "density_g_per_cm3": 4.82, "volume_Å3_per_atom": 15.64, "magnetic_order": "none", "dimensions_of_bonding": 3, "is_polar": false, "nearest_neighbours_Å": {"Ce–O": 2.29, "Sr–O": 2.46, "Na–O": 2.55}, "neighbours": {"Na": "6 O (2 at 2.55, 2 at 2.56 and 2 at 2.57 Å) [NaO₆ octahedron, angles 81 to 94°]", "Sr1": "6 O (4 at 2.46 and 2 at 2.71 Å) [SrO₆ octahedron, angles 81 to 99°]", "Sr2": "6 O (2 at 2.46, 2 at 2.51 and 2 at 2.63 Å) [SrO₆ octahedron, angles 80 to 94°]", "Ce": "6 O (2 at 2.29 and 4 at 2.32 Å) [CeO₆ octahedron]", "O1": "1 Ce at 2.29 Å, 3 Sr (2 at 2.51 and 1 at 2.71 Å) and 2 Na at 2.56 Å", "O2": "1 Ce at 2.32 Å, 3 Sr (2 at 2.46 and 1 at 2.63 Å) and 2 Na at 2.55 and 2.57 Å"}, "shortest_distances_of_other_pairs_Å": {"Sr–Sr": 3.46, "Na–Sr": 3.49, "Na–Na": 3.52, "Sr–Ce": 3.54, "Na–Ce": 3.54}, "lowest_mixture_of_other_formulas": [{"formula": "SrO", "space_group": "Fm-3m", "share_of_atoms": 0.5, "formation_energy_eV_per_atom": -2.976, "structure_is_from": "the Materials Project"}, {"formula": "Na2CeO3", "space_group": "C2/c", "share_of_atoms": 0.5, "formation_energy_eV_per_atom": -2.673, "structure_is_from": "the Materials Project"}], "energy_above_that_mixture_meV_per_atom": 24}, "structure": {"cell": {"a": 6.152, "b": 10.628, "c": 6.085, "beta": 109.36}, "sites": [["Na", "4g", 0, 0.1654, 0], ["Sr", "2c", 0, 0, 0.5], ["Sr", "4h", 0, 0.3259, 0.5], ["Ce", "2b", 0, 0.5, 0], ["O", "4i", 0.2822, 0, 0.2408], ["O", "8j", 0.232, 0.3488, 0.2409]], "relaxed_in": "r²SCAN", "before_relaxation": {"source": "a calculated one from the Alexandria database", "space_group": "C2/m", "cell": {"a": 6.218, "b": 10.741, "c": 6.139, "beta": 109.55}, "sites": [["Na", "4g", 0, 0.166, 0], ["Sr", "2c", 0, 0, 0.5], ["Sr", "4h", 0, 0.3267, 0.5], ["Ce", "2b", 0, 0.5, 0], ["O", "4i", 0.284, 0, 0.2399], ["O", "8j", 0.2312, 0.3497, 0.2421]]}}, "notes_on_the_results": {"notes": ["Through its 6 O, Na shares edges with 3 Na, 6 Sr and 3 Ce, and corners with 6 Sr. Through its 6 O, each Sr shares edges with 4 Na, 6 Sr and 2 Ce, and corners with 4 Na and 2 Ce. Through its 6 O, Ce shares edges with 6 Na and 6 Sr, and corners with 6 Sr.", "No moments survive from a start with parallel spins.", "The band gap is indirect, from the zone-boundary point k = (0, 1, 0) to the zone-boundary point k = (0, 1, 0.5). The least direct gap lies at the zone-boundary point k = (0.5, 0.5, −0.5). Here k is in the reciprocal axes of the conventional cell."]}, "run_times": {"relaxation_and_ground_state": ["The learned potential PET-MAD, first guess at the structure, which DFT may not use (12 atoms): 11 s on 4 vCPUs (Intel Xeon).", "r²SCAN single point, 2 runs (12 atoms): 11 s (6×6×6 k-mesh) and 25 s (60 k-points, spin-polarised) on 4 vCPUs (AMD EPYC).", "r²SCAN relaxation (12 atoms, 60 k-points, 4 steps): 4 s on 16 vCPUs (AMD EPYC).", "r²SCAN single point with band energies (12 atoms, 60 k-points, bands at 94 k-points): 4 s on 16 vCPUs (AMD EPYC).", "r²SCAN single point with band energies (12 atoms, 60 k-points, bands at 17 k-points): 13 s on 4 vCPUs (Intel Xeon).", "Together these used 6.1 vCPU-minutes."]}}